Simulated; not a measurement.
{"formula": "CaNiRu", "space_group": "Imma", "property": "relaxed structure and formation energy", "method": {"name": "r²SCAN", "program": "dft", "known_error": "On magnetic metals in our tests, it missed measured formation enthalpies by 0.08 eV per atom and volumes by 2% on average. Its competing phases and elements may have used any of our builds. Put on one zero, their energies agreed within 0.13 meV per atom in nine of ten, but about one magnetic run in fifty ended in another state."}, "notes": ["A learned potential took the relaxation's first steps, and DFT finished it. No distortion of lower symmetry was looked for, except any that an order of spins or orbitals brings, so the crystal may be unstable against one.", "The hull is built from a list of measured and predicted phases of these elements, in the same method. Most of those were relaxed by a learned potential and then loosely by DFT, which in a few left the potential's cell as it was.", "In our tests the cohesive energies of 22 transition metals missed by 0.4 eV per atom on average, and a compound carries its elements' errors in proportion.", "The states at the Fermi level are averaged over about 0.1 eV.", "The formation energy is relative to fcc Ca, ferromagnetic fcc Ni and hcp Ru.", "Our list of phases has no other structure of this formula, so none was compared."], "caution": "Some of these results are doubtful; see the notes after them.", "values": {"formation_energy_eV_per_atom": -0.041, "energy_above_hull_meV_per_atom": 36, "cohesive_energy_eV_per_atom": 4.38, "band_gap_eV": 0.0, "states_at_fermi_level_per_eV_per_atom": 0.79, "unenhanced_sommerfeld_coefficient_mJ_per_K2_per_mol_of_atoms": 1.86, "density_g_per_cm3": 6.69, "volume_Å3_per_atom": 16.54, "magnetic_order": "ferromagnetic", "kind_of_order_is_decided_in_this_method": false, "net_moment_μB_per_formula_unit": 0.8, "dimensions_of_bonding": 3, "is_polar": false, "nearest_neighbours_Å": {"Ru–Ru": 2.47, "Ni–Ru": 2.62, "Ca–Ni": 2.95}, "neighbours": {"Ca": "6 Ni (4 at 2.95 and 2 at 3.15 Å), 6 Ru (2 at 3.06 and 4 at 3.09 Å) and 4 Ca (2 at 3.14 and 2 at 3.23 Å)", "Ni": "4 Ru at 2.62 Å, 2 Ni at 2.66 Å and 6 Ca (4 at 2.95 and 2 at 3.15 Å) [icosahedron]", "Ru": "2 Ru at 2.47 Å, 4 Ni at 2.62 Å and 6 Ca (2 at 3.06 and 4 at 3.09 Å) [icosahedron]"}, "lowest_mixture_of_other_formulas": [{"formula": "CaNi", "space_group": "R-3m", "share_of_atoms": 0.667, "formation_energy_eV_per_atom": -0.114, "structure_is_from": "Alexandria"}, {"formula": "Ru", "share_of_atoms": 0.333}], "energy_above_that_mixture_meV_per_atom": 36}, "structure": {"cell": {"a": 4.941, "b": 5.317, "c": 7.553}, "sites": [["Ca", "4e", 0, 0.25, 0.6213], ["Ni", "4a", 0, 0, 0], ["Ru", "4c", 0.25, 0.25, 0.25]], "relaxed_in": "r²SCAN", "before_relaxation": {"source": "a calculated one from the Alexandria database", "space_group": "Imma", "cell": {"a": 5.021, "b": 5.269, "c": 7.662}, "sites": [["Ca", "4e", 0, 0.25, 0.6234], ["Ni", "4a", 0, 0, 0], ["Ru", "4c", 0.25, 0.25, 0.25]]}}, "notes_on_the_results": {"notes": ["The magnetic order is undecided, since the lowest states are too close to rank with confidence. DFT often gives a metal weak moments that the real one lacks, so this one's may not be real."]}, "run_times": {"relaxation_and_ground_state": ["The learned potential PET-OMat, first guess at the structure, which DFT may not use (6 atoms): 11 s on 4 vCPUs (AMD EPYC).", "r²SCAN single point, 12 runs: from 8 s (6 atoms, 7×7×7 k-mesh, light settings) to 31 s (12 atoms, 192 k-points, spin-polarised, light settings) on 4 vCPUs (AMD EPYC), summing to 3.6 min.", "r²SCAN single point, 6 runs (spin-polarised): from 12 s (6 atoms, 7×7×7 k-mesh, light settings) to 29 s (12 atoms, 500 k-points) on 16 vCPUs (AMD EPYC), summing to 95 s.", "r²SCAN relaxation, 6 runs: from 12 s (6 atoms, 384 k-points, spin-polarised, 6 steps) to 92 s (12 atoms, 500 k-points, spin-polarised, 8 steps) on 16 vCPUs (AMD EPYC), summing to 3.9 min.", "r²SCAN relaxation (6 atoms, 384 k-points, 6 steps): 18 s on 4 vCPUs (AMD EPYC).", "r²SCAN relaxation, 2 runs (12 atoms, 200 k-points, spin-polarised, 6 steps): 66 s to 1.7 min each on 16 vCPUs (AMD EPYC).", "r²SCAN single point with band energies (6 atoms, 10×10×10 k-mesh, bands at 348 k-points, spin-polarised): 18 s on 16 vCPUs (AMD EPYC).", "Together these used 2.6 vCPU-hours."]}}